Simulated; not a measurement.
{"formula": "Cd4OS3", "space_group": "Pmn2_1", "property": "point defect", "of": {"defect": "interstitial O"}, "method": {"name": "r²SCAN supercell at one k-point, searched from several starting structures in PBEsol, relaxed in VASP, given its energies by single points in our DFT code, corrected for its size, and set against HSE06's band edges", "program": "VASP 6.6.1 for the supercells' structures, with our DFT code for their energies, our DFT code for the band edges and the permittivity, and pydefect 0.10.1 for the correction", "known_error": "This sort of defect wasn't checked systematically, but donors' levels deeper than 0.1 eV were 0.4 eV from measured ones on average, and anion vacancies' 0.6 eV; formation energies were 0.5 eV off for Schottky and Frenkel pairs, nearly all in halides, and a like calculation of neutral oxygen vacancies was 0.8 eV off. All those tests but the oxygen vacancies' had VASP's energies for the supercells, and not our DFT code's. The cells weren't relaxed again in our DFT code, which would usually change the energies only slightly. A capture's relaxation and emission peak are more sensitive to that."}, "notes": ["Charges from +2 to −2 were calculated, in a supercell of 48 atoms whose images lie 9.5 Å apart. There, at one mean-value k-point, away from Γ, VASP relaxed 18 defect structures with PBEsol, and then, with r²SCAN, the best at each charge that the defect held. A relaxation stops, often at its first step in the second functional, once it is predicted to gain under 4 meV more in the first or 8 meV in the second, and that gain is counted. One that runs out of steps may have up to 50 meV left. The size correction (after Kumagai and Oba) uses a static permittivity of 9.5 to 10.3 by axis.", "O₂ is taken as no richer than at 1000 K and 1 bar, and all else is at 0 K.", "Each charge's spin was chosen at a k-point that splits degenerate levels, and in PBEsol unless another came close there, so a higher one may be the true one. Only its likeliest places were calculated, so a lower one may have been missed. Only the nearest neighbours are listed, so longer bonds may be left out.", "The remaining notes are on the crystal's structure and ground state.", "The gap of an oxide of Zn, Cd, In or tetravalent Sn in r²SCAN is often half the real one."], "caution": "Some of these results are doubtful; see the notes after them.", "structure": {"cell": {"a": 8.03, "b": 6.96, "c": 6.507}, "sites": [["Cd", "2a", 0, 0.1262, 0], ["Cd", "2a", 0, 0.8214, 0.4485], ["Cd", "4b", 0.2285, 0.6793, 0.0023], ["O", "2a", 0, 0.8263, 0.1096], ["S", "2a", 0, 0.1543, 0.6091], ["S", "4b", 0.2465, 0.3294, 0.1117]], "relaxed_in": "r²SCAN", "starting_structure": "a calculated one from the Alexandria database"}, "values": {"host_band_gap_eV": 1.77, "stable_charges": [1, 0], "transition_levels": [{"charges": "+1/0", "above_valence_band_eV": 0.86, "below_conduction_band_eV": 0.91}], "formation_energy_with_fermi_level_at_valence_band_top_eV": {"+2": 1.36, "+1": 1.07, "0": 1.93, "-1": 4.38, "-2": 6.01}, "formation_energy_with_fermi_level_in_mid_gap_eV": 1.93, "growth_for_these_energies": {"favours_the_defect": "most", "chemical_potentials_from_elements_at_0_K_eV": {"O": -1.9}, "in_equilibrium_with": ["the phases into which the crystal would decompose, in its place", "solid CdO from the Materials Project", "solid CdS from the Materials Project", "solid Cd₃O₂(SO₄) from OQMD"]}, "opposite_growth": {"chemical_potentials_from_elements_at_0_K_eV": {"O": -2.51}, "in_equilibrium_with": ["the phases into which the crystal would decompose, in its place", "elemental Cd", "solid CdO from the Materials Project"], "adds_to_formation_energy_eV": 0.61}, "unpaired_electrons": {"+1": 1, "0": 0}, "capture_of_a_carrier": {"charge_before": 1, "captures": "electron", "zero_phonon_line_eV": 0.91, "relaxation_energy_eV": 0.59, "mean_phonon_energy_meV": 53, "huang_rhys_factor": null, "classical_barrier_to_nonradiative_capture_eV": 0.04, "emission_peak_if_radiative_eV": null, "emission_width_at_300_K_eV": null}}, "ground_state": {"method": "r²SCAN", "program": "our DFT code", "energy_above_hull_meV_per_atom": 37, "magnetic_order": "none"}, "notes_on_the_results": {"notes": ["Aligned by the mean electrostatic potential, HSE06's valence-band top lies 0.43 eV below r²SCAN's, and its conduction-band bottom 0.21 eV above r²SCAN's, whose gap is 1.13 eV with the supercell's settings. Unless it is said below, a deep level stays put while those edges move, so its depth changes by that edge's shift.", "The formation energies and levels are from single points in our DFT code with r²SCAN, at the same k-point, on the structures that VASP relaxed: the perfect cell's and the defect's at charges of +2, +1, 0, −1 and −2. The elements' energies are our DFT code's too, as the chemical potentials are. The structures, the spins, the orbitals that decide which states count and the relaxation that follows a capture are VASP's. So are r²SCAN's own gap and band edges above.", "No negative state was found to be stable in the gap (though the crossing (0/−2) lies only 0.27 eV inside the conduction band).", "At a charge of 0, it has 1 S at 1.65 Å. At a charge of +1, with one unpaired electron and 87% of the atoms' spin on one S and one O, it has 1 S at 1.58 Å.", "At a charge of −2 it or the atoms near it can rearrange, but the best such structure that was found misses being stable by 0.54 eV where it comes nearest: it has 5 Cd at 2.24 to 2.49 Å and 1 O at 2.71 Å.", "These energies put the crystal 37 meV per atom above its competing phases of other formulas, so it is taken as level with them, which narrows the chemical potentials' range or fixes them. From its element at 0 K, whatever else that would form, it costs 1.90 eV less.", "At a charge of +1 the defect can capture an electron from the conduction-band bottom, which frees 0.91 eV. The atoms then move, by 9.6 amu^½ Å in mass-weighted distance, and give 0.59 eV to phonons, so the emission peaks at 0.32 eV. Of that relaxation, 0.14 eV is the correction for the cell's size, mostly for the ions' polarisation beyond it. The motion and its forces are only those within the cell. By the forces that set off that motion, the phonons' mean energy is 53 meV, and so the Huang–Rhys factor is 11. That makes the band 0.42 eV wide at half its height in the cold, and 0.47 eV at 300 K. The two states' parabolas cross 0.04 eV up, which is the classical barrier to capture without light. Any error in HSE06's gap passes into these energies. Stiff modes rule the phonons' mean energy, and far softer ones the atoms' motion, so that Huang–Rhys factor can't be trusted. By these energies so much of what the capture frees goes to phonons that it would hardly give light, so its peak and width are only for information. In our tests in GaN, this method's emission peaks were 0.15 to 0.9 eV too low."]}, "run_times": {"this_property": ["Our DFT code, r²SCAN single point (16 atoms, 36 k-points): 18 s on 4 vCPUs (AMD EPYC).", "Our DFT code, HSE06 single point (16 atoms, 54 k-points): 3.5 min on 16 vCPUs (AMD EPYC).", "Our DFT code, r²SCAN single point with band energies (16 atoms, 54 k-points, bands at 4 k-points): 21 s on 4 vCPUs (AMD EPYC).", "Our DFT code, r²SCAN DFPT Γ-point phonons, permittivity and Born charges with their ground state (16 atoms, 72 k-points, 336-point k-mesh for the density and further k-points of its own for the field's response): 6.7 min on 16 vCPUs (AMD EPYC).", "pydefect, finite-size charge corrections, 18 runs: 1 to 3 s each on 4 vCPUs (AMD EPYC), summing to 42 s.", "Our DFT code, r²SCAN single point, 6 runs (1 k-point): from 41 s (48 atoms) to 2.2 min (49 atoms, spin-polarised, charged cell) on 4 vCPUs (Intel Xeon), summing to 8.0 min.", "Its runs, timed or not, include those on the perfect crystal, and any on an element, but not those behind its hull of competing phases."]}}